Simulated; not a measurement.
{"formula": "BaCaCdBi2", "space_group": "Cmc2_1", "property": "relaxed structure and formation energy", "method": {"name": "r²SCAN+rVV10", "program": "our DFT code"}, "notes": ["A learned potential took the relaxation's first steps, and DFT finished it. No distortion of lower symmetry was looked for, except any that an order of spins or orbitals brings, so the crystal may be unstable against one.", "The hull is built from a list of measured and predicted phases of these elements, in the same method. Most of those were relaxed by a learned potential and then loosely by DFT, which in a few left the potential's cell as it was.", "Without spin–orbit coupling, which lowers free atoms of Tl, Pb, Bi and Po, the cohesive energy is too high.", "A label such as Bi1 counts that element's sites, in the structure's order.", "The formation energy is relative to bcc Ba, fcc Ca, hcp Cd and rhombohedral Bi.", "Our list of phases has no other structure of this formula, so none was compared.", "Without spin–orbit coupling, the gap in r²SCAN+rVV10 of a compound of Pb, Bi or Po can be far wider than the real one, as it is in PbTe and Bi₂Te₃.", "With spin–orbit coupling a gap in r²SCAN+rVV10 is usually too narrow, so it needn't be nearer the real one than the gap without."], "caution": "Some of these results are doubtful; see the notes after them.", "structure": {"cell": {"a": 4.834, "b": 18.937, "c": 7.513}, "sites": [["Ba", "4a", 0, 0.1981, 0], ["Ca", "4a", 0, 0.0186, 0.3079], ["Cd", "4a", 0, 0.406, 0.1375], ["Bi", "4a", 0, 0.1672, 0.516], ["Bi", "4a", 0, 0.4391, 0.5305]], "relaxed_in": "r²SCAN+rVV10", "before_relaxation": {"source": "a calculated one, made by putting other elements into a structure from the Materials Project or the Crystallography Open Database and relaxing it with the learned potential PET-OMat", "space_group": "Cmc2_1", "cell": {"a": 4.9, "b": 19.211, "c": 7.604}, "sites": [["Ba", "4a", 0, 0.1974, 0], ["Ca", "4a", 0, 0.0182, 0.314], ["Cd", "4a", 0, 0.4059, 0.1423], ["Bi", "4a", 0, 0.1677, 0.5181], ["Bi", "4a", 0, 0.439, 0.5361]]}}, "values": {"formation_energy_eV_per_atom": -0.927, "energy_above_hull_meV_per_atom": 0, "cohesive_energy_eV_per_atom": 3.1, "band_gap_eV": 0.42, "gap_is_direct": true, "least_direct_gap_eV": 0.42, "density_g_per_cm3": 6.84, "volume_Å3_per_atom": 34.38, "magnetic_order": "none", "formation_energy_with_spin_orbit_eV_per_atom": -0.909, "band_gap_with_spin_orbit_eV": 0.0, "states_at_fermi_level_with_spin_orbit_per_eV_per_atom": null, "dimensions_of_bonding": 3, "is_polar": true, "nearest_neighbours_Å": {"Cd–Bi": 2.93, "Ca–Bi": 3.22, "Ba–Bi": 3.52}, "neighbours": {"Ba": "6 Bi at 3.52 to 3.92 Å and 3 Cd (1 at 4.07 and 2 at 4.14 Å)", "Ca": "5 Bi (1 at 3.22, 2 at 3.29 and 2 at 3.30 Å), 4 Cd (2 at 3.47 and 2 at 3.74 Å) and 2 Ca at 3.82 Å", "Cd": "4 Bi (2 at 2.93, 1 at 3.02 and 1 at 3.04 Å), 4 Ca (2 at 3.47 and 2 at 3.74 Å) and 3 Ba (1 at 4.07 and 2 at 4.14 Å)", "Bi1": "2 Cd at 2.93 Å, 1 Ca at 3.22 Å and 4 Ba (2 at 3.52, 1 at 3.68 and 1 at 3.92 Å)", "Bi2": "2 Cd at 3.02 and 3.04 Å, 4 Ca (2 at 3.29 and 2 at 3.30 Å) and 2 Ba at 3.56 Å"}, "lowest_mixture_of_other_formulas": [{"formula": "Ba2CdBi2", "space_group": "Cmc2_1", "share_of_atoms": 0.5, "formation_energy_eV_per_atom": -0.953, "structure_is_by_analogy": true}, {"formula": "Ca2CdBi2", "space_group": "Pnma", "share_of_atoms": 0.5, "formation_energy_eV_per_atom": -0.812, "structure_is_by_analogy": true}], "energy_above_that_mixture_meV_per_atom": -45}, "notes_on_the_results": {"notes": ["The values with spin–orbit coupling rest on a further run, with no atom moved. All the others leave it out. In our tests on six compounds, our DFT code and VASP differed by 0.01 eV per atom on average in the coupling's effect on the formation energy. Its states at the Fermi level have no value with spin–orbit coupling, since the mesh of k-points doesn't resolve so few.", "With a gap as narrow as this crystal's, r²SCAN+rVV10 can put the wrong valley lowest, as it does in Ge.", "The relaxed crystal is itself among the listed phases, one from OQMD.", "No moments survive from a start with parallel spins.", "The band gap is direct, at Γ.", "With spin–orbit coupling any gap is at most 0.05 eV."], "on_the_method": {"known_error": "On compounds with a large volume per atom in our tests, it missed measured formation enthalpies by 0.06 eV per atom and volumes by 1.7% on average. Its competing phases and elements may have used any of our builds. Put on one zero, their energies agreed within 0.13 meV per atom in nine of ten, but about one magnetic run in fifty ended in another state."}}, "run_times": {"relaxation_and_ground_state": ["The learned potential PET-MAD, first guess at the structure, which DFT may not use (10 atoms): 13 s on 4 vCPUs (Intel Xeon).", "Our DFT code, r²SCAN+rVV10 single point, 4 runs (10 atoms): from 12 s (40 k-points) to 34 s (160 k-points) on 4 vCPUs, summing to 97 s.", "Our DFT code, r²SCAN+rVV10 relaxation (10 atoms, 48 k-points, 6 steps): 16 s on 16 vCPUs (AMD EPYC).", "Our DFT code, r²SCAN+rVV10 single point with band energies (10 atoms, 80 k-points, bands at 102 k-points): 21 s on 16 vCPUs (AMD EPYC).", "Our DFT code, r²SCAN+rVV10 single point with band energies, 2 runs (10 atoms, 80 k-points): 21 s (bands at 7 k-points) and 27 s (bands at 17 k-points) on 4 vCPUs (AMD EPYC).", "Our DFT code, r²SCAN+rVV10+SOC single point with band energies (10 atoms, 40 k-points, bands at 10 k-points): 23 s on 16 vCPUs (AMD EPYC).", "Our DFT code, r²SCAN+rVV10+SOC single point with density of states (10 atoms, 48 k-points, 384-point k-mesh for the density of states): 2.5 min on 16 vCPUs (AMD EPYC).", "Together these used 67 vCPU-minutes."]}}